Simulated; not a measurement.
{"formula": "C15H18N2O2", "space_group": "P-1", "property": "electric field gradients and quadrupole couplings", "method": {"name": "r²SCAN+rVV10", "program": "dft", "known_error": "In our tests on 74 crystals, 83 quadrupole couplings of various elements lay typically 10% from the measured ones, and within 25% four times in five, though small ones can be far off."}, "notes": ["The gradients are for atoms at rest. Vzz is the tensor's principal value of largest size. A coupling is the size of eQVzz/h, for the isotope's tabulated quadrupole moment Q (Stone, IAEA, INDC(NDS)-0833, 2021). A site's number counts its element's sites in the structure's order.", "Our tests had no ²H, and no ¹⁴N in a molecule. Where water or a CH₃, NH₃ or NH₄ group turns, a measured coupling is an average, and can be far smaller.", "The remaining notes are on the crystal's structure and ground state.", "In a crystal of molecules, the gap in r²SCAN+rVV10 was typically 35 to 45% narrower than by G₀W₀ in our tests."], "caution": "Some of these results are doubtful; see the notes after them.", "structure": {"cell": {"a": 8.253, "b": 9.291, "c": 9.169, "alpha": 84.91, "beta": 70.34, "gamma": 78.77}, "sites": [["C", "2i", 0.029, 0.1933, 0.0079], ["C", "2i", 0.0167, 0.6299, 0.1906], ["C", "2i", 0.0664, 0.747, 0.0889], ["C", "2i", 0.126, 0.5574, 0.2872], ["C", "2i", 0.1316, 0.4229, 0.8051], ["C", "2i", 0.1464, 0.6522, 0.4058], ["C", "2i", 0.175, 0.2496, 1.0041], ["C", "2i", 0.2287, 0.3645, 0.902], ["C", "2i", 0.2906, 0.9198, 0.6389], ["C", "2i", 0.3688, 1.0136, 0.6963], ["C", "2i", 0.3855, 0.4266, 0.8956], ["C", "2i", 0.3838, 0.1801, 0.3279], ["C", "2i", 0.3835, 0.9358, 0.2286], ["C", "2i", 0.4638, 0.2688, 0.3822], ["C", "2i", 0.4694, 0.0352, 0.2869], ["H", "2i", 0.01, 0.897, 0.9129], ["H", "2i", 0.0716, 0.4634, 0.3522], ["H", "2i", 0.0822, 0.0686, 0.6183], ["H", "2i", 0.0949, 0.8892, 0.5624], ["H", "2i", 0.1711, 0.513, 0.7252], ["H", "2i", 0.181, 0.7904, 0.0848], ["H", "2i", 0.2488, 0.2031, 0.0803], ["H", "2i", 0.2577, 0.512, 0.2129], ["H", "2i", 0.2429, 0.9744, 0.26], ["H", "2i", 0.2531, 0.2195, 0.3241], ["H", "2i", 0.3004, 0.1249, 0.7233], ["H", "2i", 0.3235, 0.7113, 0.5529], ["H", "2i", 0.3471, 0.5417, 0.9286], ["H", "2i", 0.405, 0.3807, 0.4179], ["H", "2i", 0.4373, 0.9302, 0.1021], ["H", "2i", 0.4512, 0.3665, 0.9738], ["H", "2i", 0.4069, 0.824, 0.2741], ["H", "2i", 0.4798, 0.4235, 0.7783], ["O", "2i", 0.0378, 0.7674, 0.4505], ["O", "2i", 0.2729, 0.6039, 0.4556], ["N", "2i", 0.1361, 0.9599, 0.617], ["N", "2i", 0.3768, 0.7807, 0.6041]], "relaxed_in": "r²SCAN+rVV10", "starting_structure": "a measured one from the Crystallography Open Database"}, "values": {"sites": {"C1": {"Vzz_1e21_V_per_m2": 3.08, "asymmetry": 0.09}, "C2": {"Vzz_1e21_V_per_m2": 2.9, "asymmetry": 0.39}, "C3": {"Vzz_1e21_V_per_m2": 2.4, "asymmetry": 0.34}, "C4": {"Vzz_1e21_V_per_m2": 0.54, "asymmetry": 0.95}, "C5": {"Vzz_1e21_V_per_m2": 2.64, "asymmetry": 0.15}, "C6": {"Vzz_1e21_V_per_m2": 3.92, "asymmetry": 0.28}, "C7": {"Vzz_1e21_V_per_m2": 2.41, "asymmetry": 0.32}, "C8": {"Vzz_1e21_V_per_m2": 3.03, "asymmetry": 0.34}, "C9": {"Vzz_1e21_V_per_m2": -2.68, "asymmetry": 0.9}, "C10": {"Vzz_1e21_V_per_m2": 1.59, "asymmetry": 0.64}, "C11": {"Vzz_1e21_V_per_m2": 0.64, "asymmetry": 0.44}, "C12": {"Vzz_1e21_V_per_m2": 1.92, "asymmetry": 0.21}, "C13": {"Vzz_1e21_V_per_m2": 0.81, "asymmetry": 0.67}, "C14": {"Vzz_1e21_V_per_m2": -3.63, "asymmetry": 0.73}, "C15": {"Vzz_1e21_V_per_m2": 4.04, "asymmetry": 0.19}, "H1": {"Vzz_1e21_V_per_m2": 2.86, "asymmetry": 0.06, "isotope": "2H", "quadrupole_coupling_size_MHz": 0.198, "highest_NQR_line_MHz": 0.151}, "H2": {"Vzz_1e21_V_per_m2": 2.72, "asymmetry": 0.03, "isotope": "2H", "quadrupole_coupling_size_MHz": 0.188, "highest_NQR_line_MHz": 0.142}, "H3": {"Vzz_1e21_V_per_m2": 3.06, "asymmetry": 0.19, "isotope": "2H", "quadrupole_coupling_size_MHz": 0.211, "highest_NQR_line_MHz": 0.168}, "H4": {"Vzz_1e21_V_per_m2": 2.74, "asymmetry": 0.23, "isotope": "2H", "quadrupole_coupling_size_MHz": 0.189, "highest_NQR_line_MHz": 0.153}, "H5": {"Vzz_1e21_V_per_m2": 2.81, "asymmetry": 0.09, "isotope": "2H", "quadrupole_coupling_size_MHz": 0.194, "highest_NQR_line_MHz": 0.15}, "H6": {"Vzz_1e21_V_per_m2": 2.89, "asymmetry": 0.07, "isotope": "2H", "quadrupole_coupling_size_MHz": 0.199, "highest_NQR_line_MHz": 0.153}, "H7": {"Vzz_1e21_V_per_m2": 2.92, "asymmetry": 0.07, "isotope": "2H", "quadrupole_coupling_size_MHz": 0.202, "highest_NQR_line_MHz": 0.155}, "H8": {"Vzz_1e21_V_per_m2": 2.74, "asymmetry": 0.03, "isotope": "2H", "quadrupole_coupling_size_MHz": 0.189, "highest_NQR_line_MHz": 0.144}, "H9": {"Vzz_1e21_V_per_m2": 2.79, "asymmetry": 0.04, "isotope": "2H", "quadrupole_coupling_size_MHz": 0.193, "highest_NQR_line_MHz": 0.147}, "H10": {"Vzz_1e21_V_per_m2": 2.89, "asymmetry": 0.1, "isotope": "2H", "quadrupole_coupling_size_MHz": 0.2, "highest_NQR_line_MHz": 0.154}, "H11": {"Vzz_1e21_V_per_m2": 2.82, "asymmetry": 0.1, "isotope": "2H", "quadrupole_coupling_size_MHz": 0.195, "highest_NQR_line_MHz": 0.151}, "H12": {"Vzz_1e21_V_per_m2": 1.71, "asymmetry": 0.28, "isotope": "2H", "quadrupole_coupling_size_MHz": 0.118, "highest_NQR_line_MHz": 0.097}, "H13": {"Vzz_1e21_V_per_m2": 2.78, "asymmetry": 0.02, "isotope": "2H", "quadrupole_coupling_size_MHz": 0.192, "highest_NQR_line_MHz": 0.145}, "H14": {"Vzz_1e21_V_per_m2": 2.53, "asymmetry": 0.09, "isotope": "2H", "quadrupole_coupling_size_MHz": 0.175, "highest_NQR_line_MHz": 0.135}, "H15": {"Vzz_1e21_V_per_m2": 2.79, "asymmetry": 0.03, "isotope": "2H", "quadrupole_coupling_size_MHz": 0.193, "highest_NQR_line_MHz": 0.146}, "H16": {"Vzz_1e21_V_per_m2": 2.81, "asymmetry": 0.03, "isotope": "2H", "quadrupole_coupling_size_MHz": 0.194, "highest_NQR_line_MHz": 0.147}, "H17": {"Vzz_1e21_V_per_m2": 2.78, "asymmetry": 0.04, "isotope": "2H", "quadrupole_coupling_size_MHz": 0.192, "highest_NQR_line_MHz": 0.146}, "H18": {"Vzz_1e21_V_per_m2": 2.68, "asymmetry": 0.02, "isotope": "2H", "quadrupole_coupling_size_MHz": 0.185, "highest_NQR_line_MHz": 0.14}, "O1": {"Vzz_1e21_V_per_m2": -12.8, "asymmetry": 0.5, "isotope": "17O", "quadrupole_coupling_size_MHz": 7.91, "highest_NQR_line_MHz": 2.27}, "O2": {"Vzz_1e21_V_per_m2": -11.9, "asymmetry": 0.68, "isotope": "17O", "quadrupole_coupling_size_MHz": 7.34, "highest_NQR_line_MHz": 2.05}, "N1": {"Vzz_1e21_V_per_m2": -6.85, "asymmetry": 0.49, "Vzz_axis": "at 83° to the line to its nearest atom, an H", "isotope": "14N", "quadrupole_coupling_size_MHz": 3.38, "highest_NQR_line_MHz": 2.96}, "N2": {"Vzz_1e21_V_per_m2": 3.69, "asymmetry": 0.59, "Vzz_axis": "at 85° to the line to its nearest atom, an H", "isotope": "14N", "quadrupole_coupling_size_MHz": 1.83, "highest_NQR_line_MHz": 1.64}}}, "ground_state": {"method": "r²SCAN+rVV10", "program": "dft", "energy_above_hull_meV_per_atom": 120, "magnetic_order": "none"}, "notes_on_the_results": {"notes": ["By Löwdin's projections, N1's p orbital along the axis of Vzz holds 1.65 electrons, and the two across it 1.30 each on average; N2's p orbital along the axis of Vzz holds 1.18 electrons, and the two across it 1.40 each on average. These counts move charge from anions to cations, so they compare only between sites with like neighbours, and to about 0.03 electron. In our tests such counts followed large changes of a gradient, but not always those of about 10%.", "Where the asymmetry is near 1, Vzz's sign and axis say little.", "The remaining notes are on the crystal's structure and ground state.", "Its volume ends 8% smaller than in the measured structure from which it began. The calculation leaves out thermal and zero-point expansion."]}, "run_times": {"this_property": ["r²SCAN+rVV10 single point with electric field gradients (74 atoms, 72 k-points): 57 s on 16 vCPUs (Intel Xeon).", "r²SCAN+rVV10 single point (74 atoms, 72 k-points): 78 s on 16 vCPUs (Intel Xeon).", "Together these used 36 vCPU-minutes."]}}